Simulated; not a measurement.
{"formula": "La2W2O9", "space_group": "P-1", "property": "effective masses", "method": {"name": "r²SCAN without spin–orbit coupling or phonons, as the bare bands' conductivity masses, averaged over each edge's carriers at 300 K", "program": "The DFT code and BoltzTraP2 26.3.1"}, "notes": ["A carrier's mass is the harmonic mean over directions.", "The distance to the next band is the least at one k-point, among the states within 0.1 eV of the edge.", "Coordinates of k are in the reciprocal axes of the conventional cell.", "The remaining notes are on the crystal's structure and ground state.", "In a wide-gap oxide of Ti, V, Nb, Ta, Mo or W, the gap in r²SCAN is typically 0 to 15% below the measured edge of absorption, by our tests."], "caution": "Some of these results are doubtful; see the notes after them.", "structure": {"cell": {"a": 7.048, "b": 7.291, "c": 7.305, "alpha": 70.41, "beta": 83.42, "gamma": 84.98}, "sites": [["La", "2i", 0.124, 0.4123, 0.2708], ["La", "2i", 0.3427, 0.8486, 0.7419], ["W", "2i", 0.222, 0.9384, 0.2711], ["W", "2i", 0.3435, 0.3543, 0.7972], ["O", "2i", 0.0091, 0.0956, 0.2287], ["O", "2i", 0.1582, 0.7458, 0.4908], ["O", "2i", 0.1545, 0.3539, 0.6502], ["O", "2i", 0.1818, 0.5282, 0.9039], ["O", "2i", 0.2275, 0.818, 0.0887], ["O", "2i", 0.3127, 0.0899, 0.4167], ["O", "2i", 0.3565, 0.1971, 0.0545], ["O", "2i", 0.4787, 0.4649, 0.2919], ["O", "2i", 0.4873, 0.1543, 0.7233]], "relaxed_in": "r²SCAN", "starting_structure": "a measured one from the Crystallography Open Database"}, "values": {"electron_mass_mₑ": 5.0, "electron_masses_by_direction_mₑ": {"at 22° from the normal to the ab plane": 3.0, "at 15° from b": 5.3, "at 24° from a": 15}, "electron_density_of_states_mass_mₑ": 5.0, "effective_density_of_conduction_states_at_300_K_per_cm3": 2.8e+20, "conduction_bottom_at": "zone-boundary point k = (0, 0.5, 0)", "distance_to_the_next_conduction_band_eV": 0.31, "hole_mass_mₑ": 3.7, "hole_masses_by_direction_mₑ": {"at 15° from c": 1.8, "at 15° from the normal to the bc plane": 4.5, "at 3° from the normal to the ac plane": 26}, "hole_density_of_states_mass_mₑ": 4.3, "effective_density_of_valence_states_at_300_K_per_cm3": 2.3e+20, "valence_top_at": "zone-boundary point k = (0, 0.5, 0)", "distance_to_the_next_valence_band_eV": 0.13}, "ground_state": {"method": "r²SCAN", "program": "dft", "energy_above_hull_meV_per_atom": 0, "magnetic_order": "none"}, "notes_on_the_results": {"on_the_method": {"known_error": "We have no test on bands as narrow as its electrons' and holes', whose masses depend strongly on the functional, and whose real carriers often hop as small polarons."}}, "run_times": {"this_property": ["r²SCAN single point with band energies, 5 runs (26 atoms, 36 k-points): from 10 s (bands at 53 k-points) to 90 s (bands at 320 k-points) on 16 vCPUs (AMD EPYC), summing to 3.3 min.", "BoltzTraP2, band interpolation and Boltzmann transport (26 atoms, 8 bands, 383 irreducible k-points): 7 s on 4 vCPUs (AMD EPYC).", "Together these used 53 vCPU-minutes."]}}